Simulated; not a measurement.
{"material": "amorphous SiO₂/largely crystalline HfO₂ with an oxide layer of 75% Mg and 25% Pr", "family": "dipole layers between amorphous silica and largely crystalline hafnia", "design": {"dopant": "Mg", "codopant": "Pr", "share": 25}, "added_cations_1e14_per_cm2": {"Mg": 5.44, "Pr": 1.81}, "method": "Learned potentials made this structure. NEP89 quenched the two films, and PET-MAD relaxed them, and then, with every mass set to 25 u, melted the middle of the stack at 5000 K, held it at 3200 K for 4.5 ps, cooled it to 1400 K in 9 ps and then to 100 K, and relaxed it. r²SCAN in our DFT code at 500 eV (PAW, Γ point, dipole correction) then relaxed it for up to 12 steps, towards 0.12 eV/Å. Atoms tagged 0 stayed where the potentials put them, and those tagged 2 moved as one body. The undoped stacks' and crystalline oxides' values were calculated beforehand in our DFT code, with the same PAW files. A threshold shift is the vacuum step of a blank, which is the same stack with a layer of HfO₂, less this stack's. The learned potential is poor for open 4f shells, so it melted La in place of Pr, and only the DFT relaxation tells the two apart. There Pr is trivalent, with its 4f electrons held in the core, so their levels are left out of the gap.", "check_against_measurements": "This method missed its check: for six elements, differences between mean shifts were 0.32 V off, where 0.25 was allowed and predicting no change gives 0.44. That supports a large change's direction, and not its size. The other quantities are unchecked. No measured shift was compared for Pr.", "limits": "There is no silicon channel, gate metal or fixed charge, and the layer was put at the interface by hand. The potentials have no explicit long-range electrostatics. PET-MAD's energies favour large dipoles more than r²SCAN's do, so it probably exaggerates differences between layers. The slab's free faces can set its gap. The melt's height is fixed by an assumed volume for each oxide, which the added thickness mostly repeats.", "note": "This is one small glass. Its step scatters from glass to glass by 0.6 to 1.2 V, depending on the layer, so only the mean of many is a prediction. A state's shares are as our DFT code divides it among the atoms, and another division would give other shares.", "caution": "Some of these results are doubtful; see the notes after them.", "zero_of_the_shifts": "The blank only adds HfO₂ to HfO₂, which should shift nothing, yet its vacuum step lies 0.26 ± 0.05 V from that of the stack with no layer, for an unknown cause. So the zero of these shifts is unsure by about that much, and those from the blank were mostly more negative than the measured ones.", "threshold_shift_of_all_cells_V": {"mean": -0.412, "standard_error": 0.072, "cells": 128, "mean_from_the_stack_with_no_layer": -0.147}, "r2SCAN": {"vacuum_step_hafnia_less_silica_eV": -1.254, "slab_gap_eV": 4.403, "highest_filled_state_shares": {"O": 0.95, "Si": 0.04, "Hf": 0.0, "Mg": 0.01, "Pr": 0.0}, "lowest_empty_state_shares": {"O": 0.56, "Si": 0.04, "Hf": 0.24, "Mg": 0.1, "Pr": 0.07}, "threshold_shift_V": -0.436, "largest_force_left_eV_per_angstrom": 0.099, "dopants": {"Mg": {"effective_coordination_number": 4.38, "oxygen_bond_angstrom": 2.042, "share_of_its_oxygens_on_Si": 0.43, "share_of_its_oxygens_on_Hf": 0.74}, "Pr": {"effective_coordination_number": 5.49, "oxygen_bond_angstrom": 2.429, "share_of_its_oxygens_on_Si": 0.6, "share_of_its_oxygens_on_Hf": 0.6}}, "Si_O_Si_bridges": 41, "oxygens_on_one_Si": 14, "O_O_bonds": 0}, "structure_from_the_learned_potentials": {"cell_angstrom": [10.5, 10.5, 28.0], "elements": "O O O O O O O O O Si O O Si Si O Si Si Si O O O O O O O Si O O O O O Si O O O O O O O O O O Si Si Si O Si O O O Si O O O Si Si O O Si Si Si O Si O Si Si O O Si O Si Si O Hf O O O O O O O Hf Hf O O O Hf Hf O Hf O O O Hf Hf O Hf O O O Hf O O O O O O Hf O O O O Hf O O Hf O Hf Hf O O O O Hf O Hf O O O O O Hf O Hf Hf O Hf Hf O Hf O Hf O O Mg Mg O Mg Pr O O O O O Pr Mg O Mg O Mg O", "tags": "10010001001010111010110111011000110111100011001000000010111011111011000022212112122111212112221111111212121121222111112212211211122222122122212211111111111111111", "positions_angstrom": [[2.177, 2.623, 10.01], [7.977, 2.748, 6.699], [0.426, 9.484, 7.281], [1.4, 9.228, 15.577], [2.584, 2.646, 5.571], [4.185, 0.449, 6.032], [9.515, 9.741, 5.094], [1.942, 5.893, 9.896], [2.039, 4.202, 7.597], [7.746, 1.691, 7.894], [10.468, 10.097, 12.129], [6.371, 1.012, 7.437], [2.398, 1.207, 9.343], [0.568, 9.525, 5.654], [5.675, 4.643, 12.73], [5.304, 5.108, 9.512], [2.417, 7.411, 10.583], [9.56, 9.828, 8.069], [8.538, 9.659, 13.836], [1.297, 8.131, 5.157], [8.672, 5.901, 10.007], [3.824, 0.438, 9.607], [8.597, 4.931, 5.457], [8.31, 3.56, 11.475], [7.507, 2.144, 9.438], [2.514, 2.111, 13.37], [0.085, 3.268, 6.069], [9.383, 3.306, 16.882], [5.814, 6.205, 10.65], [8.351, 9.051, 7.313], [9.152, 0.88, 7.899], [5.559, 10.349, 6.69], [1.175, 2.797, 12.807], [10.345, 4.906, 11.97], [2.138, 6.81, 7.333], [0.989, 8.134, 10.803], [9.582, 9.413, 9.626], [6.116, 2.156, 11.796], [2.6, 2.313, 14.999], [9.245, 4.48, 8.041], [2.243, 1.184, 7.723], [7.773, 6.522, 7.408], [8.876, 5.129, 11.413], [6.258, 6.087, 12.233], [9.147, 3.828, 6.533], [1.614, 5.299, 5.274], [5.06, 3.382, 11.902], [8.038, 7.598, 5.072], [1.598, 0.23, 5.321], [6.657, 4.666, 8.668], [1.607, 3.85, 6.079], [4.051, 5.562, 8.591], [10.165, 6.702, 6.437], [6.602, 9.758, 5.55], [7.558, 2.162, 11.037], [1.216, 6.734, 5.998], [1.293, 0.172, 9.947], [5.99, 7.259, 13.306], [4.487, 9.441, 9.406], [2.69, 1.112, 6.154], [8.107, 3.624, 15.918], [3.287, 8.288, 9.509], [9.215, 0.283, 12.857], [5.45, 9.258, 10.67], [0.351, 9.597, 10.632], [8.066, 5.465, 8.589], [4.763, 3.856, 10.388], [8.33, 0.886, 11.63], [8.619, 6.443, 6.035], [5.19, 9.317, 7.922], [2.451, 5.576, 8.345], [8.099, 9.102, 5.701], [5.611, 3.949, 21.111], [4.142, 7.45, 22.498], [2.846, 2.203, 22.874], [4.285, 5.608, 19.067], [5.288, 9.199, 22.924], [7.119, 5.682, 19.291], [1.772, 5.733, 19.213], [8.141, 3.951, 20.921], [6.901, 2.371, 19.162], [6.728, 5.699, 21.402], [1.477, 2.202, 21.399], [4.352, 0.628, 16.922], [9.506, 9.133, 18.928], [1.683, 0.6, 17.267], [1.479, 9.201, 21.396], [0.54, 9.225, 17.469], [0.04, 2.199, 22.925], [3.058, 0.499, 18.817], [9.489, 0.168, 16.876], [2.847, 9.204, 22.871], [2.845, 5.706, 22.872], [4.142, 0.449, 22.501], [8.398, 3.876, 18.822], [6.942, 0.503, 17.406], [3.11, 3.92, 18.844], [1.614, 3.896, 17.397], [4.56, 7.352, 17.143], [7.186, 2.284, 15.566], [5.779, 9.026, 17.373], [2.892, 7.451, 20.914], [9.337, 1.484, 13.969], [5.286, 5.699, 22.924], [4.394, 3.838, 17.045], [8.096, 5.702, 22.878], [4.301, 2.178, 19.02], [5.631, 2.237, 17.514], [0.361, 3.952, 21.112], [6.96, 9.046, 19.116], [0.362, 7.452, 21.111], [0.04, 9.201, 22.924], [9.392, 7.451, 22.504], [9.461, 2.062, 19.052], [4.266, 9.273, 18.823], [3.342, 7.387, 18.885], [1.98, 5.802, 15.66], [8.073, 0.434, 15.52], [4.14, 3.949, 22.502], [8.142, 0.451, 20.919], [1.891, 7.585, 17.5], [8.098, 2.203, 22.879], [8.143, 7.45, 20.92], [2.807, 0.146, 15.464], [1.799, 2.194, 19.334], [6.729, 2.201, 21.404], [3.728, 2.942, 12.66], [1.692, 9.37, 19.246], [7.079, 4.221, 17.103], [2.891, 0.452, 20.915], [5.614, 0.451, 21.112], [9.394, 0.45, 22.502], [0.363, 0.451, 21.108], [1.477, 5.703, 21.398], [0.795, 5.853, 17.375], [5.288, 2.2, 22.928], [6.73, 9.201, 21.401], [8.412, 0.362, 18.834], [5.616, 7.45, 21.111], [9.392, 3.95, 22.505], [8.097, 9.204, 22.877], [8.426, 7.313, 18.692], [2.889, 3.951, 20.917], [0.039, 5.701, 22.926], [5.759, 5.708, 17.736], [0.481, 2.255, 17.763], [9.862, 7.459, 16.933], [2.837, 7.596, 15.702], [7.96, 7.448, 14.824], [9.595, 5.532, 18.61], [7.914, 6.028, 12.386], [6.811, 9.33, 15.556], [2.831, 0.504, 13.358], [3.98, 9.095, 15.048], [4.503, 9.072, 12.695], [9.867, 3.409, 13.417], [3.199, 7.298, 11.969], [1.418, 3.938, 11.137], [7.132, 7.29, 17.116], [2.821, 4.056, 15.824], [8.604, 4.493, 14.675]]}, "structure_after_r2SCAN": {"cell_angstrom": [10.5, 10.5, 28.0], "elements": "O O O O O O O O O Si O O Si Si O Si Si Si O O O O O O O Si O O O O O Si O O O O O O O O O O Si Si Si O Si O O O Si O O O Si Si O O Si Si Si O Si O Si Si O O Si O Si Si O Hf O O O O O O O Hf Hf O O O Hf Hf O Hf O O O Hf Hf O Hf O O O Hf O O O O O O Hf O O O O Hf O O Hf O Hf Hf O O O O Hf O Hf O O O O O Hf O Hf Hf O Hf Hf O Hf O Hf O O Mg Mg O Mg Pr O O O O O Pr Mg O Mg O Mg O", "tags": "10010001001010111010110111011000110111100011001000000010111011111011000022212112122111212112221111111212121121222111112212211211122222122122212211111111111111111", "positions_angstrom": [[2.209, 2.622, 9.964], [7.977, 2.748, 6.699], [0.426, 9.484, 7.281], [1.003, 8.997, 15.13], [2.584, 2.646, 5.571], [4.185, 0.449, 6.032], [9.515, 9.741, 5.094], [1.958, 5.879, 9.906], [2.039, 4.202, 7.597], [7.746, 1.691, 7.894], [10.481, 10.06, 12.088], [6.371, 1.012, 7.437], [2.423, 1.193, 9.331], [0.568, 9.525, 5.654], [5.587, 4.47, 12.69], [5.283, 5.039, 9.487], [2.446, 7.409, 10.6], [9.56, 9.828, 8.069], [8.334, 9.565, 13.526], [1.297, 8.131, 5.157], [8.646, 5.897, 10.015], [3.843, 0.427, 9.593], [8.597, 4.931, 5.457], [8.246, 3.529, 11.46], [7.478, 2.209, 9.392], [2.363, 1.903, 13.076], [0.085, 3.268, 6.069], [8.871, 2.842, 16.487], [5.73, 6.116, 10.656], [8.351, 9.051, 7.313], [9.152, 0.88, 7.899], [5.559, 10.349, 6.69], [1.037, 2.608, 12.501], [10.294, 4.871, 11.938], [2.138, 6.81, 7.333], [1.002, 8.104, 10.774], [9.598, 9.383, 9.612], [6.088, 2.034, 11.737], [2.227, 2.062, 14.705], [9.245, 4.48, 8.041], [2.243, 1.184, 7.723], [7.773, 6.522, 7.408], [8.818, 5.092, 11.406], [6.146, 5.918, 12.217], [9.147, 3.828, 6.533], [1.614, 5.299, 5.274], [4.99, 3.227, 11.821], [8.038, 7.598, 5.072], [1.598, 0.23, 5.321], [6.657, 4.666, 8.668], [1.607, 3.85, 6.079], [4.051, 5.562, 8.591], [10.165, 6.702, 6.437], [6.602, 9.758, 5.55], [7.525, 2.13, 10.98], [1.216, 6.734, 5.998], [1.312, 0.161, 9.931], [5.815, 7.042, 13.3], [4.498, 9.429, 9.414], [2.69, 1.112, 6.154], [7.701, 3.399, 15.497], [3.309, 8.265, 9.512], [9.159, 0.205, 12.703], [5.465, 9.238, 10.669], [0.38, 9.569, 10.595], [8.066, 5.465, 8.589], [4.769, 3.74, 10.308], [8.363, 0.851, 11.442], [8.619, 6.443, 6.035], [5.19, 9.317, 7.922], [2.451, 5.576, 8.345], [8.099, 9.102, 5.701], [5.194, 3.709, 20.676], [3.725, 7.209, 22.064], [2.429, 1.962, 22.438], [3.846, 5.359, 18.696], [4.871, 8.959, 22.489], [6.681, 5.479, 18.844], [1.332, 5.498, 18.778], [7.724, 3.71, 20.486], [6.469, 2.146, 18.751], [6.311, 5.459, 20.967], [1.06, 1.962, 20.964], [3.912, 0.504, 16.529], [9.122, 8.855, 18.54], [1.249, 0.346, 16.873], [1.062, 8.961, 20.961], [0.135, 8.98, 17.076], [-0.378, 1.959, 22.49], [2.661, 0.277, 18.406], [9.055, -0.161, 16.494], [2.43, 8.964, 22.436], [2.428, 5.465, 22.437], [3.724, 0.209, 22.066], [7.991, 3.581, 18.4], [6.542, 0.358, 16.931], [2.674, 3.697, 18.425], [1.155, 3.662, 16.97], [4.172, 7.002, 16.75], [6.759, 2.145, 14.968], [5.23, 8.755, 16.719], [2.475, 7.211, 20.479], [9.222, 1.375, 13.838], [4.869, 5.458, 22.489], [3.972, 3.655, 16.652], [7.679, 5.462, 22.443], [3.886, 1.972, 18.63], [5.2, 2.038, 17.12], [-0.056, 3.712, 20.677], [6.556, 8.85, 18.665], [-0.054, 7.211, 20.676], [-0.377, 8.961, 22.489], [8.975, 7.21, 22.069], [9.043, 1.789, 18.696], [3.841, 9.038, 18.277], [2.931, 7.146, 18.448], [1.472, 5.55, 15.186], [7.682, 0.329, 15.144], [3.723, 3.708, 22.067], [7.725, 0.211, 20.484], [1.477, 7.33, 17.056], [7.681, 1.962, 22.444], [7.726, 7.21, 20.485], [2.398, -0.066, 15.136], [1.381, 1.955, 18.898], [6.312, 1.961, 20.969], [3.646, 2.784, 12.565], [1.305, 9.116, 18.821], [6.669, 3.966, 16.685], [2.474, 0.211, 20.48], [5.196, 0.211, 20.677], [8.977, 0.209, 22.068], [-0.054, 0.211, 20.673], [1.06, 5.462, 20.963], [0.353, 5.608, 16.953], [4.871, 1.96, 22.494], [6.312, 8.96, 20.966], [7.971, 0.067, 18.401], [5.198, 7.21, 20.676], [8.974, 3.71, 22.07], [7.68, 8.963, 22.442], [7.939, 7.108, 18.274], [2.472, 3.711, 20.482], [-0.378, 5.461, 22.491], [5.31, 5.418, 17.31], [0.046, 1.992, 17.375], [9.451, 7.242, 16.471], [2.313, 7.354, 15.206], [7.887, 7.365, 14.57], [9.13, 5.269, 18.087], [7.809, 5.964, 12.363], [6.34, 9.272, 14.962], [2.762, 0.305, 13.067], [3.671, 8.869, 15.039], [4.646, 9.001, 12.751], [9.795, 3.286, 13.297], [3.193, 7.316, 12.006], [1.329, 3.932, 11.008], [6.73, 7.182, 16.623], [2.404, 3.856, 15.427], [8.413, 4.371, 14.447]]}, "notes_on_the_results": {"known_limit": "Where our DFT code holds a lanthanide's 4f shell in the core, it uses pslibrary's PAW files with an added f projector. That projector was set by agreement with VASP, so a repeat in VASP isn't wholly independent. "}, "run_times": ["melt and quench of 2 cells with the learned potential PET-MAD, 64 runs (161 atoms): 2,188 to 4,863 s each on 4 vCPUs (AMD EPYC, Intel Xeon).", "r²SCAN relaxation in our DFT code, 128 runs (161 atoms): 121 to 919 s each on 16 vCPUs (AMD EPYC, Intel Xeon).", "HSE06 single point in our DFT code, 4 runs (161 atoms): 596 to 662 s each on 16 vCPUs (AMD EPYC)."]}